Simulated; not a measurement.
{"material": "rutile TiO₂ with 1 Er for Ti and 1 F for O in 16 formula units, in the lowest arrangement found, stress-free", "wanted": "its permittivity, soft modes and gap, as a capacitor's dielectric", "series": ["rutile TiO₂ with 1 M for Ti and 1 F for O in 16 formula units, in the lowest arrangement found, stress-free: M changes", "rutile TiO₂ with n times 1 Er for Ti and 1 F for O, in the lowest arrangement found, stress-free: the share changes", "rutile TiO₂ with 1 Er for Ti in 16 formula units, made neutral, in the lowest arrangement found, stress-free: what makes it neutral changes"], "method": "Plane-wave PAW DFT in VASP 6.6.1 (a patched build, r10), at 0 K and without spin, in a neutral periodic cell, Ti₁₅ErO₃₁F. It has a cutoff of 600 eV, mostly the GW potentials, a correction for Pulay stress, and 8 k-points, moved a quarter of a step off Γ. The 4f shell of Er is held in the core. The learned potential PET-MAD relaxed all 8 distinct arrangements of the added and missing atoms. It then searched for distortions from 178 shaken starts, and PBEsol relaxed its lowest 6 minima and went on from the lowest. The arrangements had two searches, of which the second and longer favoured symmetric ones, and replaced the first only if PBEsol put it 3 meV per formula unit lower. Each functional relaxed the atoms and the lattice itself, and went on downhill wherever a vibration at Γ was unstable, alone or with a strain, whose stiffness was taken from the learned potential. So only distortions with this cell's period were tried. PBEsol then relaxed the cell again from each minimum of a later search that had been lower, though by under 3 meV per formula unit. Its lowest may have another arrangement of the atoms, and the other functionals went on from that one. Force constants are by central differences: along all 141 directions in PBEsol, and along the soft and polar ones (47 in r²SCAN+rVV10 and 39 in the LDA) in the others, with PBEsol's between the rest. Optical permittivities and Born charges are by perturbation theory, which VASP doesn't have for meta-GGAs. So each permittivity that is labelled r²SCAN+rVV10 has that functional's structure and forces, but PBEsol's optical part and Born charges on that structure. For fields of 1 MV/cm, the atoms are relaxed at fixed strain under the field's forces on their zero-field Born charges, with the symmetry that the field leaves. Gaps are on a finer mesh through Γ. A hybrid's is for the r²SCAN+rVV10 structure, as PBEsol's gap there plus the hybrid's change from it on a coarse mesh. The dielectric-dependent hybrid is PBE0 with its share of exact exchange set to 1 over PBEsol's mean optical permittivity there.", "definitions": "Permittivities are relative and at fixed strain, for one domain with classical ions at 0 K, and have no part from moving walls, hopping defects or carriers. a, b and c are the conventional axes of the ideal rutile structure, as this cell deforms them. Where it shears them, values along a, b and c are along the three perpendicular directions that lie nearest to them. A mean is a third of the trace. A numerical range is for every force constant being 0.1 eV/Å² stiffer or softer, and a permittivity is given as over a value where a direction that carries a dipole is too flat to resolve. The permittivity between two fields is the change in electric displacement over the change in field, each applied to the relaxed cell. An axis's soft mode is the lowest transverse vibration that gives at least a tenth of the ions' permittivity along it, or else the one that gives most. Where several give about a tenth, a slight change in the forces can change which that is. A negative frequency is an imaginary one. A polar distortion is one that allows a polarisation which the ions on their ideal sites wouldn't, and may be only a dopant's off-centring. Shifts are from the nearest ideal sites, less the anions' mean shift. Their polarisation has no part from the electrons, and includes that of the atoms that move around a dopant or vacancy, which isn't ferroelectricity. Space groups hold within 0.012 Å, and coordinations are Hoppe's effective ones. A cell's framework is the bonds of the cations on Ti's sites, up to 1.3 times each one's mean length. The cell counts as its phase while it keeps most of the ideal framework's bonds, gains few others, and keeps roughly its shape, so it may be tilted, distorted, or rebuilt around a dopant.", "known_errors": ["Against measurements, where the first method is judged by marks that were set beforehand. In these checks alone, a cell with any polar distortion counts as having a 1/ε of 0, since none of the measured crystals is ferroelectric.", "1/ε of rutile, anatase, SnO₂ and GeO₂ at room temperature, in r²SCAN+rVV10, PBEsol and the LDA: 7 values are off by a mean 27%, 31% and 21%, or with signs −23%, −31% and −19% (mark 20%). That misses.", "1/ε of rutile, titanates and BaZrO₃ under 50 K, in r²SCAN+rVV10, PBEsol and the LDA: 6 values are off by a mean 32%, 49% and 31%, or with signs −27%, −49% and −2.7% (mark 20%). That misses.", "1/ε between undoped oxides or their axes, in r²SCAN+rVV10, PBEsol and the LDA: 20 changes are off by 23%, 24% and 26% of their mean size (mark 50%); the sign is right in 20, 20 and 20 of 20 (mark 80%). That passes. Scored again afterwards, with each polar cell's own permittivity: 20 changes are off by 24%, 26% and 26% of their mean size; the sign is right in 20, 19 and 20 of 20.", "1/ε with doping or alloying, in rutile, perovskites and MgO, where Al in rutile has only a sign, in r²SCAN+rVV10, PBEsol and the LDA: 7 changes are off by 132%, 122% and 136% of their mean size (mark 50%); the sign is right in 8, 5 and 7 of 10 (mark 80%). That misses. Scored again afterwards, with each polar cell's own permittivity: 7 changes are off by 62%, 72% and 63% of their mean size; the sign is right in 8, 6 and 7 of 10.", "SrTiO₃'s permittivity between ±1 MV/cm at room temperature, from a fit that is probably extrapolated, and which of two directions in rutile a field lowers more, in r²SCAN+rVV10, PBEsol and the LDA: 1 value is off by 39%, 54% and 17%, or with signs 39%, 54% and 17% (mark 30%); the sign is right in 1, 1 and 1 of 1 (mark 100%). That misses.", "Undoped oxides' soft modes at room temperature, in r²SCAN+rVV10, PBEsol and the LDA: 11 values are off by a mean 17%, 27% and 15%, or with signs −14%, −27% and −9% (mark 15%). That misses.", "Undoped oxides' lattice constants at room temperature, in r²SCAN+rVV10, PBEsol and the LDA: 12 values are off by a mean 0.2%, 0.3% and 1.2%, or with signs −0.2%, −0.3% and −1.2% (mark 0.5%). That passes.", "Undoped oxides' optical permittivity, which for the first method is PBEsol's on its structure, in r²SCAN+rVV10, PBEsol and the LDA: 7 values are off by a mean 15%, 16% and 15%, or with signs 15%, 16% and 15% (mark 10%). That misses.", "Undoped oxides' gaps, mostly optical ones, in HSE06, the dielectric-dependent hybrid, r²SCAN+rVV10, PBEsol and the LDA: 18 values are off by a mean 8%, 6%, 29%, 42% and 40%, or with signs −2.6%, 3.0%, −29%, −42% and −40% (mark 10%); 11 changes are off by 38%, 20%, 38%, 48% and 43% of their mean size (mark 50%); the sign is right in 10, 11, 10, 9 and 10 of 11 (mark 80%). That passes.", "Undoped rutile TiO₂ is much too soft here. Its permittivity in r²SCAN+rVV10 is about 270 along a and 440 along c, against a measured 90 and 167 at room temperature, and 115 and 251 at 4 K (Samara and Peercy). So it probably turns polar too readily with strain or dopants. In PBEsol even the stress-free crystal distorts, by its vibration at (½, ½, ¼), which the real one doesn't.", "A ferroelectric cell's permittivity is that of one frozen domain. So a dopant or strain that makes it more polar can lower it here, and yet raise it at room temperature, by bringing the Curie point nearer. No such permittivity has a check against measurements.", "A finer k-mesh moved a soft mode's force constant by up to 0.1 eV/Å² in rutile, anatase and SrTiO₃, which is about 3% of a permittivity of 100, and 30% of one of 1,000. Equivalent axes can differ by as much. Four cases were repeated whole on finer meshes, which moved their gaps by under 1%.", "In the first 63 repeats in Quantum ESPRESSO, with other potentials, PBEsol's 1/ε differed by a median 3%. Soft crystals differed more: KTaO₃'s permittivity was about 330 here and 2,500 there, and BaO's 109 and 75.", "A doped cell is one arrangement, and not an average over them. So the arrangement, and the cell's shape, can decide the sign of a change, and of a trend with the share.", "The learned potential slightly favours polar forms. Of the first 135 cells that were searched again from another seed, two ended lower, by 1 and 4 meV per formula unit. "], "doubts": ["Some of these results are doubtful; see the notes after them."], "static_permittivity_along_a_b_c": {"r²SCAN+rVV10": [319, 319, 950], "PBEsol": [465, 465, 283], "LDA": [288, 288, 610]}, "mean_static_permittivity": {"r²SCAN+rVV10": 530, "PBEsol": 404, "LDA": 396}, "principal_static_permittivities": {"r²SCAN+rVV10": [178, 457, 950], "PBEsol": [275, 392, 550], "LDA": [278, 298, 610]}, "optical_permittivity_along_a_b_c": {"PBEsol on the r²SCAN+rVV10 structure": [6.85, 6.85, 8.15], "PBEsol": [6.79, 6.79, 7.96], "LDA": [6.96, 6.96, 8.23]}, "along b (the most polarisable axis in PBEsol)": {"static_permittivity's_numerical_range": {"r²SCAN+rVV10": [274, 401], "PBEsol": [369, 690], "LDA": [254, 338]}, "permittivity_between_fields_of_±1_MV_per_cm": {"r²SCAN+rVV10": 233, "PBEsol": 283, "LDA": 189}, "polarisation_gained_in_each_field_uC_per_cm2": {"r²SCAN+rVV10": [25.25, 15.89], "PBEsol": [24.94, 24.96], "LDA": [17.44, 15.76]}, "energy_stored_in_each_field_J_per_cm3": {"r²SCAN+rVV10": [7.17, 6.39], "PBEsol": [5.91, 5.29], "LDA": [7.17, 6.64]}}, "soft_mode_along_a_b_c_per_cm": {"r²SCAN+rVV10": [36, 36, 36], "PBEsol": [32, 32, 75], "LDA": [41, 41, 51]}, "its_share_of_the_ions'_permittivity": {"r²SCAN+rVV10": [0.14, 0.14, 0.69], "PBEsol": [0.25, 0.25, 0.2], "LDA": [0.1, 0.1, 0.61]}, "the_cell's_lowest_and_highest_optical_vibration_per_cm": {"PBEsol": [32, 810]}, "gap_eV": {"r²SCAN+rVV10": 2.3, "PBEsol": 2.0, "LDA": 1.91, "HSE06": 3.48, "dielectric-dependent hybrid": 3.17}, "dielectric-dependent_hybrid's_share_of_exact_exchange": 0.137, "space_group": {"r²SCAN+rVV10": "Cm, whose arrangement is itself polar", "PBEsol": "Cm, whose arrangement is itself polar", "LDA": "Cm, whose arrangement is itself polar"}, "a_b_c_A": {"r²SCAN+rVV10": [4.614, 4.614, 2.984], "PBEsol": [4.622, 4.622, 2.976], "LDA": [4.575, 4.575, 2.953]}, "angles_deg": {"r²SCAN+rVV10": [90.0, 90.0, 89.8], "PBEsol": [90.0, 90.0, 89.9], "LDA": [90.0, 90.0, 89.9]}, "volume_per_formula_unit_A3": {"r²SCAN+rVV10": 31.76, "PBEsol": 31.79, "LDA": 30.9}, "mean_polar_shift_of_Ti_along_a_b_c_A": {"r²SCAN+rVV10": [-0.02, -0.02, 0.002], "PBEsol": [-0.005, -0.005, -0.078], "LDA": [-0.007, -0.007, -0.007]}, "polarisation_of_the_ions'_shifts_by_formal_charges_uC_per_cm2": {"r²SCAN+rVV10": 3.5, "PBEsol": 15.1, "LDA": 1.8}, "what_explains_them_in_r²SCAN+rVV10": {"by_element": {"Ti": {"mean_bond_A": 1.953, "shortest_bond_A": 1.806, "coordination": 5.9, "largest_shift_A": 0.21, "mean_PBEsol_born_charge_along_a_b_c_e": [6.03, 6.03, 7.38]}, "Er": {"mean_bond_A": 2.154, "shortest_bond_A": 2.121, "coordination": 5.9, "largest_shift_A": 0.21, "mean_PBEsol_born_charge_along_a_b_c_e": [4.4, 4.4, 4.9]}, "O": {"largest_shift_A": 0.3, "mean_PBEsol_born_charge_along_a_b_c_e": [-3.0, -3.0, -3.67]}, "F": {"largest_shift_A": 0.12, "mean_PBEsol_born_charge_along_a_b_c_e": [-1.71, -1.71, -1.82]}}, "framework's_bonds": {"ideal": 96, "lost": 0, "new": 0}, "valence_edge": {"over_the_mean_potential_at_the_oxygen_cores_eV": 122.71, "elements'_shares": {"O": 0.97}}, "conduction_edge": {"over_the_mean_potential_at_the_oxygen_cores_eV": 125.01, "elements'_shares": {"Ti": 0.96}}}, "changes": {"from": "rutile TiO₂, stress-free", "1000 over the mean static permittivity": {"r²SCAN+rVV10": -1.2, "PBEsol": 0.4, "LDA": -1.6, "methods_agree_on_the_sign": "no"}, "the permittivity between fields of ±1 MV/cm along the most polarisable axis": {"r²SCAN+rVV10": -71.0, "PBEsol": -132.0, "LDA": -83.0, "methods_agree_on_the_sign": "yes"}, "the gap, in eV": {"r²SCAN+rVV10": 0.09, "PBEsol": 0.13, "LDA": 0.07, "HSE06": 0.08, "dielectric-dependent hybrid": 0.17, "methods_agree_on_the_sign": "yes"}}, "r²SCAN+rVV10_structure": {"cell_A": [[4.618, 4.618, 5.963], [4.623, 4.623, -5.971], [-4.606, 4.611, -5.967]], "fractional_positions": {"Ti": "0.1247 0.3726 0.0000; 0.0029 0.9989 0.0000; 0.3676 0.1210 0.0000; 0.1203 0.8744 0.4950; 0.9975 0.4922 0.5059; 0.3703 0.6218 0.4978; 0.2483 0.2416 0.5067; 0.6253 0.3694 0.5050; 0.4916 0.9981 0.4941; 0.8725 0.1196 0.5022; 0.2617 0.7440 0.0000; 0.6230 0.8996 0.0000; 0.4918 0.4856 0.0000; 0.7603 0.2583 0.0000; 0.7415 0.7483 0.4933", "Er": "0.8913 0.6417 0.0000", "O": "0.0988 0.0943 0.5073; 0.2260 0.2742 0.7029; 0.4737 0.0221 0.6980; 0.0372 0.4602 0.3269; 0.1291 0.5824 0.0000; 0.2748 0.2215 0.3061; 0.1530 0.1493 0.0000; 0.3508 0.3450 0.0000; 0.5953 0.1042 0.0000; 0.0213 0.9634 0.8075; 0.2849 0.7239 0.8047; 0.1532 0.6516 0.5034; 0.3444 0.8485 0.4930; 0.5314 0.4774 0.8058; 0.2138 0.7709 0.1925; 0.4048 0.3999 0.5036; 0.5916 0.6016 0.4927; 0.7776 0.2292 0.8025; 0.4802 0.5286 0.1953; 0.6498 0.1550 0.4966; 0.8514 0.3415 0.5070; 0.7256 0.2832 0.1942; 0.9751 0.0317 0.1975; 0.7103 0.7871 0.6731; 0.9686 0.5277 0.6939; 0.5231 0.9771 0.2971; 0.4002 0.9057 0.0000; 0.7757 0.7201 0.3020; 0.8341 0.8801 0.0000; 0.9116 0.3919 0.0000; 0.9012 0.9035 0.4964", "F": "0.6408 0.6600 0.0000"}}, "notes_on_the_results": {"doubts": ["In PBEsol a vibration that carries a dipole is so soft that the static permittivity along b (the most polarisable axis in PBEsol) is uncertain by more than 20%.", "The functionals differ more than twofold on the polarisation of its ions' shifts, so their static permittivities are for different states.", "In r²SCAN+rVV10 and PBEsol a field of 1 MV/cm seems to switch the cell to another polarisation or form, which may even lie slightly lower, so the permittivity between the fields includes that jump, and may not be reversible.", "In r²SCAN+rVV10, PBEsol and the LDA the cell is polar, so its permittivity may be a frozen ferroelectric's, and far from that at room temperature."]}, "run_times": ["a search with the learned potential PET-MAD, 3 runs (48 atoms): 147 to 402 s each on 16 vCPUs (AMD EPYC, Intel Xeon).", "a search with the learned potential PET-MAD, 3 runs (48 atoms): 284 to 493 s each on 32 vCPUs (AMD EPYC).", "PBEsol relaxation in VASP, 19 runs (48 atoms): 88 to 1,284 s each on 32 vCPUs (AMD EPYC, Intel Xeon).", "PBEsol forces on displaced atoms in VASP, 28 runs (48 atoms): 1,262 to 2,910 s each on 32 vCPUs (AMD EPYC, Intel Xeon).", "r²SCAN+rVV10 relaxation in VASP, 8 runs (48 atoms): 445 to 3,432 s each on 32 vCPUs (AMD EPYC, Intel Xeon).", "PBEsol permittivity and Born charges by perturbation theory in VASP, 5 runs (48 atoms): 2,087 to 4,915 s each on 32 vCPUs (AMD EPYC, Intel Xeon).", "r²SCAN+rVV10 forces on displaced atoms in VASP, 32 runs (48 atoms): 862 to 2,385 s each on 32 vCPUs (AMD EPYC, Intel Xeon).", "r²SCAN+rVV10 relaxation under constant forces in VASP, 11 runs (48 atoms): 944 to 2,833 s each on 32 vCPUs (AMD EPYC, Intel Xeon).", "PBEsol relaxation under constant forces in VASP, 7 runs (48 atoms): 516 to 1,334 s each on 32 vCPUs (AMD EPYC, Intel Xeon).", "LDA relaxation in VASP, 5 runs (48 atoms): 212 to 1,245 s each on 32 vCPUs (AMD EPYC, Intel Xeon).", "LDA forces on displaced atoms in VASP, 13 runs (48 atoms): 167 to 2,038 s each on 32 vCPUs (AMD EPYC, Intel Xeon).", "LDA permittivity and Born charges by perturbation theory in VASP, 2 runs (48 atoms): 2,543 to 3,127 s each on 32 vCPUs (AMD EPYC).", "LDA relaxation under constant forces in VASP, 4 runs (48 atoms): 403 to 1,302 s each on 32 vCPUs (AMD EPYC, Intel Xeon).", "r²SCAN+rVV10 levels on a fine mesh in VASP (48 atoms): 1,696 s on 32 vCPUs (Intel Xeon).", "PBEsol levels on a fine mesh in VASP, 4 runs (48 atoms): 500 to 970 s each on 32 vCPUs (AMD EPYC, Intel Xeon).", "LDA levels on a fine mesh in VASP (48 atoms): 607 s on 32 vCPUs (Intel Xeon).", "HSE06 single point in VASP, 3 runs (48 atoms): 1,429 to 2,046 s each on 32 vCPUs (AMD EPYC, Intel Xeon).", "dielectric-dependent hybrid single point in VASP (48 atoms): 1,589 s on 32 vCPUs (Intel Xeon)."]}